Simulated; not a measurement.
{"formula": "Eu2MgSi2O7", "space_group": "P-42_1m", "property": "a calculation that gave no result", "of": {"calculation": "magnetocrystalline anisotropy", "settings": {"functional": "r2SCAN", "self-consistent": true}}, "method": {"name": "magnetocrystalline anisotropy, for the crystal as relaxed in r²SCAN", "program": "dft"}, "notes": ["The remaining notes are on the crystal's structure and ground state.", "r²SCAN can make the volume of a compound of divalent Eu 5% too small.", "r²SCAN puts europium's filled 4f states too high, so the real gap may be much wider than r²SCAN's.", "r²SCAN can choose the wrong magnetic order, or give one to a crystal that really has none."], "caution": "The crystal's structure or ground state is in some doubt; see the notes after the results.", "structure": {"cell": {"a": 7.999, "c": 5.15}, "sites": [["Eu", "4e", 0.1644, 0.6644, 0.4912], ["Mg", "2a", 0, 0, 0], ["Si", "4e", 0.3608, 0.8608, 0.0557], ["O", "2c", 0, 0.5, 0.8395], ["O", "4e", 0.359, 0.859, 0.744], ["O", "8f", 0.0795, 0.1896, 0.801]], "relaxed_in": "r²SCAN", "starting_structure": "a measured one from the Crystallography Open Database"}, "ground_state": {"method": "r²SCAN", "program": "dft", "energy_above_hull_meV_per_atom": 0, "magnetic_order": "ferromagnetic", "kind_of_order_is_decided_in_this_method": false}, "notes_on_the_results": {"notes": ["The anisotropy is not settled, since the spins' response to spin–orbit coupling comes out unstable. An unstable response may be the method's fault, or the calculated collinear order may be no minimum.", "The remaining notes are on the crystal's structure and ground state.", "The magnetic order is undecided, since the lowest states are too close to rank with confidence.", "The gap depends on the order: in r²SCAN and on the same k-points, another state, with opposed spins and no net moment, has a gap that is 0.12 eV wider."]}, "run_times": {"this_calculation": ["r²SCAN single point with force-theorem magnetic anisotropy, stopped by an error, 3 runs (24 atoms, 54 k-points, spin-polarised): 58 to 91 s each on 16 vCPUs (AMD EPYC), summing to 3.9 min."]}}